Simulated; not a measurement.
{"formula": "Na2CeVF8", "space_group": "P2/m", "property": "electric field gradients and quadrupole couplings", "method": {"name": "r²SCAN+U (U = 1 eV on Ce and 1 eV on V)", "program": "dft", "known_error": "In our tests on 74 crystals, none a known magnet or with a U, 83 quadrupole couplings lay typically 10% from the measured ones, but small ones can be far off, and in four salts with nearly degenerate d orbitals Fe's Mössbauer splittings were mostly 1.6 to 3 times too large."}, "notes": ["The gradients are for atoms at rest. Vzz is the tensor's principal value of largest size. A coupling is the size of eQVzz/h, for the isotope's tabulated quadrupole moment Q (Stone, IAEA, INDC(NDS)-0833, 2021). A site's number counts its element's sites in the structure's order.", "Spin–orbit coupling is left out, which can move the gradients at and beside Ce. In our tests it moved some heavy elements' by next to nothing, and Bi's in Bi₂Se₃ by over half.", "The gradients are those of the magnetic state, whose order, uneven filling of the orbitals or slight distortion can give a site a gradient or an asymmetry that the structure's symmetry forbids. Where it makes a site's atoms differ, the largest is given. An NQR line leaves out the hyperfine field of that order, which would split it.", "The remaining notes are on the crystal's structure and ground state.", "In our tests on five chlorides and bromides, the gap in r²SCAN with a U was up to 1.5 eV too narrow. We have tested no fluoride, whose gap may be several eV too narrow.", "r²SCAN+U can choose the wrong magnetic order, or give one to a crystal that really has none."], "caution": "The crystal's structure or ground state is in some doubt; see the notes after the results.", "values": {"sites": {"Na": {"Vzz_1e21_V_per_m2": 1.17, "asymmetry": 0.48, "Vzz_axis": "at 64° to its shortest bond (to F)", "isotope": "23Na", "quadrupole_coupling_size_MHz": 2.94, "highest_NQR_line_MHz": 1.52}, "Ce": {"Vzz_1e21_V_per_m2": null}, "V": {"Vzz_1e21_V_per_m2": 8.98, "asymmetry": 0.46, "isotope": "51V", "quadrupole_coupling_size_MHz": 11.3, "highest_NQR_line_MHz": 2.37}, "F1": {"Vzz_1e21_V_per_m2": 2.39, "asymmetry": 0.17}, "F2": {"Vzz_1e21_V_per_m2": 6.36, "asymmetry": 0.46}, "F3": {"Vzz_1e21_V_per_m2": 5.78, "asymmetry": 0.44}}}, "structure": {"cell": {"a": 4.198, "b": 7.168, "c": 5.367, "beta": 92.67}, "sites": [["Na", "2i", 0, 0.2706, 0], ["Ce", "1g", 0.5, 0, 0.5], ["V", "1h", 0.5, 0.5, 0.5], ["F", "2m", 0.0346, 0, 0.253], ["F", "2n", 0.1296, 0.5, 0.2819], ["F", "4o", 0.3973, 0.2823, 0.7186]], "relaxed_in": "r²SCAN+U (U = 1 eV on Ce and 1 eV on V)", "starting_structure": "a calculated one from the Alexandria database"}, "ground_state": {"method": "r²SCAN+U", "program": "dft", "energy_above_hull_meV_per_atom": 81, "magnetic_order": "ferromagnetic", "kind_of_order_is_decided_in_this_method": false}, "notes_on_the_results": {"notes": ["In 10²¹ V/m², Vzz comes out as +16.2 (asymmetry 0.10) at Ce. That isn't given as a value, since the f shell may be partly filled, and this calculation can't be relied on for which of its orbitals are filled.", "The remaining notes are on the crystal's structure and ground state.", "The magnetic order is undecided, since the lowest states are too close to rank with confidence.", "The electrons with a U may settle in several states, and this is the lowest that a search found in this cell."]}, "run_times": {"this_property": ["r²SCAN+U single point with electric field gradients (12 atoms, 240 k-points, spin-polarised): 48 s on 16 vCPUs (Intel Xeon)."]}}